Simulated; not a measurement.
{"reaction": "Te(NEt2)2 → Te(NEt2) + NEt2", "what": "Loss of NEt2 from bis(diethylamido)tellurium as a radical, in the gas", "ligands": {"NEt2": "diethylamido"}, "about": "Each species is calculated as one uncharged molecule in vacuum, in its lowest form found, whatever its form in a real solid, liquid or vapour. Molecules are chosen to fill series, and some have never been made.", "series": ["Loss of NEt2 from M(NEt2)2 as a radical, in the gas", "Loss of X from TeX2 as a radical, in the gas", "Loss of NEt2 from Te(NEt2)Z as a radical, in the gas"], "method": {"program": "The DFT code, in Gaussian basis sets, with all electrons and scalar relativity (X2C).", "structures": "Shapes, conformers and spins were searched with the learned potential OrbMol-v2. The lowest few of each spin were then relaxed in PBE0-D3(BJ), which also gave the harmonic vibrations. That used x2c-TZVPPall on C and H, and the energies' basis on other atoms.", "energies": "Single points on those structures, each with a search for lower electronic states, in x2c-TZVPPall (quadruple zeta from K on) with added diffuse functions, and with no counterpoise correction. Open shells are unrestricted, and so is a singlet where that lowers it. Each species has the spin that is lowest in ωB97M-V, which is the main method. ωB97M(2) is a double hybrid.", "CCSD(T)": "On restricted Hartree–Fock orbitals, in x2c-TZVPPall, plus MP2's change on going to x2c-QZVPPall with added diffuse functions. Hf to Hg instead have cc-pwCVTZ-PP and cc-pwCVQZ-PP, with core potentials. The valence is correlated, with any shells just under it, and the rest is frozen. It isn't extrapolated to a complete basis.", "thermal_terms": "An ideal gas at 1 bar, of rigid rotors with PBE0-D3(BJ)'s unscaled harmonic vibrations. The entropy of modes under about 100 cm⁻¹ is damped by Grimme's formula. Only one conformer counts, so entropies and free energies of floppy molecules are rough. All the methods share these terms, and the spin–orbit shift.", "charges_and_bond_orders": "Intrinsic charges and spin populations come from the DFT code's own form of intrinsic atomic orbitals, and bond orders are Wiberg–Mayer indices in similar orbitals.", "spin_orbit_coupling": "Its shift is that of self-consistent two-component PBE0, in a triple-zeta basis with spin–orbit core potentials on heavy atoms. A light degenerate radical has its first-order lowering instead, and a free F, Cl or Br atom has its hydride's shift plus that lowering (an atom's from the DFT code's built-in PBE atom)."}, "check_against_measurements": "This reaction counts as unchecked, as the check had too few cases like it. On 36 measured main-group bond enthalpies (nearly all to H, halogens or alkyls, and none of them to Ga or In), ωB97M-V is off by a mean of 10 kJ/mol (3.1%), and passes the marks that were set beforehand.", "check_of_the_search": "Of 139 random reactions that were searched again, with 2.5 times the effort and other random starts, 0 of 263 species and 2 of 32 saddles came out over 4 kJ/mol lower. The largest fall in a barrier was 41 kJ/mol (13%). The reaction enthalpies moved by a mean of 0.1 kJ/mol (0.04%). That leaves out 1 whose repeat hadn't ended.", "products_less_reactants": {"enthalpy_at_298_K_kJ_per_mol": {"ωB97M-V": 165.1, "PBE0-D3(BJ)": 156.3, "r²SCAN-D4": 139.6, "ωB97M(2)": 175.0, "CCSD(T)": 176.7}, "agreement": "The 5 values agree on its sign. They span 37 kJ/mol, or 22% of ωB97M-V's.", "its_parts_kJ_per_mol": {"ωB97M-V electronic energy": 178.8, "spin–orbit shift": -3.6, "PBE0-D3(BJ) zero-point energy": -11.6, "heating to 298 K": 1.5}, "PBE0-D3(BJ)_entropy_at_298_K_J_per_mol_K": 202, "ωB97M-V_Gibbs_energy_at_1_bar_kJ_per_mol": {"298 K": 105, "500 K": 63, "700 K": 23}, "D3(BJ)_dispersion's_part_of_PBE0's_value_kJ_per_mol": 26.2}, "the_broken_bond_in_PBE0-D3(BJ)": {"ligand": "NEt2", "distances_Å": {"Te–N": 2.024}, "bond_order": 0.87, "relaxed_force_constant_N_per_m": 229, "ligand's_intrinsic_charge_e": -0.29, "ligand's_Bader_charge_e": -0.45, "electronic_energy_to_part_the_unrelaxed_fragments_kJ_per_mol": 200, "their_relaxation_afterwards_kJ_per_mol": {"the rest": -16, "the ligand": -14}}, "ceilings_on_the_rate": {"method": "A rough ceiling, as no path was searched: the equilibrium constant, times the rate at which the two products would rejoin if every collision of hard spheres 5 Å across did so, and at most kT/h. A barrier to rejoining, a change of spin or the need to line up makes the real rate lower, perhaps by powers of ten. It's the forward rate alone, in the high-pressure limit, so a small molecule at a reactor's pressure can be far slower, and a surface far faster. The rates aren't checked against measurements, and an error of 10 kJ/mol changes one 8-fold at 300 °C. The methods share their entropies, whose error can be tenfold too, and isn't in the spread.", "200 °C": {"log10_of_the_rate_per_s": {"ωB97M-V": 2.1, "PBE0-D3(BJ)": 3.1, "r²SCAN-D4": 4.9, "ωB97M(2)": 1.0, "CCSD(T)": 0.8}, "spread_across_methods_in_powers_of_ten": 4.1, "in_ωB97M-V": {"set_by": "the products' parting", "ΔH_kJ_per_mol": 163, "log10_of_the_prefactor_of_exp(−ΔH/RT)_per_s": 20.1}}, "300 °C": {"log10_of_the_rate_per_s": {"ωB97M-V": 5.3, "PBE0-D3(BJ)": 6.1, "r²SCAN-D4": 7.6, "ωB97M(2)": 4.4, "CCSD(T)": 4.2}, "spread_across_methods_in_powers_of_ten": 3.4, "in_ωB97M-V": {"set_by": "the products' parting", "ΔH_kJ_per_mol": 162, "log10_of_the_prefactor_of_exp(−ΔH/RT)_per_s": 20.0}}, "400 °C": {"log10_of_the_rate_per_s": {"ωB97M-V": 7.5, "PBE0-D3(BJ)": 8.1, "r²SCAN-D4": 9.4, "ωB97M(2)": 6.7, "CCSD(T)": 6.6}, "spread_across_methods_in_powers_of_ten": 2.9, "in_ωB97M-V": {"set_by": "the products' parting", "ΔH_kJ_per_mol": 161, "log10_of_the_prefactor_of_exp(−ΔH/RT)_per_s": 20.0}}}, "species": [{"species": "Te(NEt2)2", "name": "bis(diethylamido)tellurium", "formula": "C8H20N2Te", "spin": "singlet", "starts_relaxed": {"by the learned potential": 68, "by DFT, until clearly higher": 2}, "in_PBE0-D3(BJ)": {"bonds_to_the_centre": [{"ligand": "NEt2", "count": 2, "distances_Å": {"Te–N": 2.021}, "bond_order": 0.9, "relaxed_force_constant_N_per_m": 229, "ligand's_intrinsic_charge_e": -0.28}], "angles_degrees": {"N–Te–N": [99]}, "centre's_charge_e": {"intrinsic": 0.57, "Bader": 0.88}, "dipole_moment_D": 1.24, "highest_filled_level_eV": -5.82, "orbital_gap_eV": 5.32, "zero_point_energy_kJ_per_mol": 728.3, "entropy_at_298_K_J_per_mol_K": 523, "strongest_harmonic_infrared_bands_[cm⁻¹,km/mol]": [[1398, 62], [2977, 114], [3041, 84], [3050, 59], [3128, 153]], "atoms_Å": "Te 0.000 0.000 0.000; C 0.473 -2.705 1.986; C 1.665 -1.881 1.551; N 1.377 -0.458 1.407; C 2.593 0.347 1.409; C 2.344 1.814 1.683; H -0.319 -2.702 1.236; H 0.056 -2.313 2.915; H 0.779 -3.740 2.151; H 2.443 -1.962 2.319; H 2.102 -2.299 0.631; H 3.226 -0.053 2.209; H 3.166 0.225 0.479; H 1.825 1.942 2.634; H 3.293 2.352 1.728; H 1.734 2.271 0.902; C 2.452 1.064 -2.221; C 1.370 0.113 -2.679; N 0.915 -0.785 -1.626; C 0.363 -2.038 -2.117; C -0.941 -1.924 -2.889; H 2.092 1.703 -1.412; H 2.763 1.710 -3.044; H 3.323 0.514 -1.862; H 0.549 0.684 -3.135; H 1.772 -0.523 -3.478; H 1.125 -2.505 -2.754; H 0.222 -2.703 -1.262; H -1.279 -2.906 -3.228; H -0.832 -1.287 -3.769; H -1.724 -1.500 -2.255"}}, {"species": "Te(NEt2)", "name": "(diethylamido)tellurium", "formula": "C4H10NTe", "spin": "doublet", "⟨S²⟩_in_ωB97M-V": 0.756, "starts_relaxed": {"by the learned potential": 32, "by DFT, until clearly higher": 3}, "in_PBE0-D3(BJ)": {"bonds_to_the_centre": [{"ligand": "NEt2", "count": 1, "distances_Å": {"Te–N": 1.975}, "bond_order": 1.22, "relaxed_force_constant_N_per_m": 359, "ligand's_intrinsic_charge_e": -0.08}], "centre's_charge_e": {"intrinsic": 0.08, "Bader": 0.29}, "centre's_intrinsic_spin_population": 0.65, "dipole_moment_D": 2.51, "highest_filled_level_eV": -5.69, "orbital_gap_eV": 2.9, "zero_point_energy_kJ_per_mol": 364.1, "entropy_at_298_K_J_per_mol_K": 388, "strongest_harmonic_infrared_bands_[cm⁻¹,km/mol]": [[1214, 33], [1480, 26], [3030, 70], [3049, 48], [3132, 88]], "atoms_Å": "Te 0.000 0.000 0.000; C 2.236 -1.855 -2.472; C 2.252 -0.431 -1.942; N 1.865 -0.354 -0.546; C 2.923 -0.551 0.426; C 3.670 0.734 0.743; H 2.557 -1.878 -3.516; H 2.904 -2.501 -1.899; H 1.227 -2.266 -2.411; H 3.254 -0.001 -2.048; H 1.572 0.189 -2.526; H 3.617 -1.303 0.035; H 2.486 -0.960 1.337; H 4.112 1.169 -0.155; H 2.987 1.466 1.177; H 4.473 0.543 1.457"}}, {"species": "NEt2", "name": "diethylaminyl radical", "formula": "C4H10N", "smiles": "CC[N]CC", "spin": "doublet", "⟨S²⟩_in_ωB97M-V": 0.754}], "run_times": ["search over shapes, conformers and spins, with the learned potential OrbMol-v2, 3 runs (15 to 31 atoms): 29 to 628 s each on 4 vCPUs (AMD EPYC).", "PBE0-D3(BJ) relaxations and vibrations, in the DFT code (31 atoms): 390 s on 16 vCPUs (AMD EPYC).", "single points in four functionals, with PBE0's charges and bond orders, in the DFT code (31 atoms): 215 s on 16 vCPUs (AMD EPYC).", "PBE0-D3(BJ) relaxations and vibrations, in the DFT code (16 atoms): 336 s on 8 vCPUs (AMD EPYC).", "single points in four functionals, with PBE0's charges and bond orders, in the DFT code (16 atoms): 162 s on 8 vCPUs (AMD EPYC).", "PBE0-D3(BJ) relaxations and vibrations, in the DFT code (15 atoms): 48 s on 4 vCPUs (AMD EPYC).", "single points in four functionals, with PBE0's charges and bond orders, in the DFT code (15 atoms): 64 s on 4 vCPUs (AMD EPYC).", "PBE0 single points without and with spin–orbit coupling, in the DFT code (31 atoms): 49 s on 8 vCPUs (AMD EPYC).", "CCSD(T) in a triple-zeta basis, and MP2 in a quadruple-zeta one, in the DFT code (31 atoms): 59 s on one H200.", "PBE0 single points without and with spin–orbit coupling, in the DFT code, 2 runs (15 to 16 atoms): 57 to 144 s each on 4 vCPUs (AMD EPYC).", "CCSD(T) in a triple-zeta basis, and MP2 in a quadruple-zeta one, in the DFT code, 2 runs (15 to 16 atoms): 129 to 1,053 s each on 16 vCPUs (AMD EPYC).", "PBE0-D3(BJ) single points of the two unrelaxed fragments, in the DFT code (16 atoms): 16 s on 8 vCPUs (AMD EPYC)."]}